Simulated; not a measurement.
{"formula": "Na2CaMnAl2(PO4)2(OH)2F4", "space_group": "P-1", "property": "refractive index and optical absorption", "method": {"name": "r²SCAN+U by independent particles, moved to HSE06's gap, without excitons, local fields, phonons or spin–orbit coupling", "program": "dft", "known_error": "We have no test on magnets, and in our tests on 54 other crystals with direct gaps over 1.2 eV, it missed the refractive index measured below the gap by 3% on average."}, "notes": ["In a magnet one shift for all transitions is crude, and those within an ion's own shell, which colour many such crystals, are missing.", "The onsets share the error of HSE06's gap. We have no test on such salts of divalent manganese, and in our tests on ten ionic halides without moments, to which it gave 4 to 6 eV, HSE06 was 1.1 to 2.6 eV narrower than the measured band gap.", "The remaining notes are on the crystal's structure and ground state.", "In our tests on oxides of divalent Mn or Ni, the gap in r²SCAN with a U was mostly too narrow, by up to 1.8 eV.", "r²SCAN+U can choose the wrong magnetic order, or give one to a crystal that really has none."], "values": {"refractive_index_at_long_wavelengths": 1.57, "electronic_permittivity": 2.46, "refractive_index_at_589_nm": 1.58, "birefringence_at_long_wavelengths": 0.01, "birefringence_at_589_nm": 0.009, "abbe_number": 84, "onset_of_direct_absorption_at_1_per_μm_eV": 7.25, "onset_above_band_gap_eV": 1.2, "onset_of_direct_absorption_at_10_per_μm_eV": 8.74, "direct_absorption_at_589_nm_per_μm": 0, "efficiency_of_an_ideal_solar_cell_0.5_μm_thick_by_direct_absorption_percent": 0.0}, "structure": {"cell": {"a": 5.438, "b": 6.825, "c": 7.137, "alpha": 89.68, "beta": 89.41, "gamma": 70.83}, "sites": [["Na", "2i", 0.0309, 0.4553, 0.7392], ["Ca", "1a", 0, 0, 0], ["Mn", "1b", 0, 0, 0.5], ["Al", "1e", 0.5, 0.5, 0], ["Al", "1h", 0.5, 0.5, 0.5], ["H", "2i", 0.4583, 0.7356, 0.2499], ["P", "2i", 0.4632, 0.1318, 0.2592], ["O", "2i", 0.2519, 0.0145, 0.7282], ["O", "2i", 0.2696, 0.0094, 0.2602], ["O", "2i", 0.3927, 0.2826, 0.4249], ["O", "2i", 0.4328, 0.2566, 0.0753], ["O", "2i", 0.4804, 0.416, 0.7511], ["F", "2i", 0.1477, 0.646, 0.9988], ["F", "2i", 0.1545, 0.6649, 0.5107]], "relaxed_in": "r²SCAN+U (U = 1.7 eV on Mn)", "starting_structure": "a calculated one from the Materials Project"}, "ground_state": {"method": "r²SCAN+U", "program": "dft", "energy_above_hull_meV_per_atom": 0, "magnetic_order": "antiferromagnetic"}, "notes_on_the_results": {"notes": ["Every transition is moved up by 1.03 eV, which makes the least direct gap 6.09 eV, as in HSE06. The band gap in HSE06 is 6.05 eV, and without phonons nothing is absorbed between the two.", "The transition across r²SCAN+U's least direct gap is forbidden or nearly so: its Kane energy 2|p|²/m is under 0.01 eV. The first transition at that point whose mean Kane energy is 1 eV or more lies 2.18 eV higher.", "Direct absorption that is under 1 per μm, but can still matter in a thick piece, begins at the least direct gap of 6.09 eV.", "Some polarisation reaches 1 per μm at 7.19 eV, and at 7.77 eV all of them do, a spread of 0.58 eV. The first polarisation lies at 16° from a and the last nearly perpendicular to the ac plane, 88° apart. In between, the strongest absorption falls back to 1.2 per μm, at 7.52 eV.", "Up to 13 eV, the mean ε₂, smoothed by 0.1 eV, has a peak of 2.8 at 12.3 eV."]}, "run_times": {"this_property": ["HSE06 single point with band energies (48 atoms, 12 k-points, bands at 4 k-points, spin-polarised): 50 s on 16 vCPUs (AMD EPYC).", "r²SCAN+U single point with independent-particle optics (48 atoms, 90 k-points, 288 bands, k·p interpolation between the k-points, spin-polarised): 3.2 min on 16 vCPUs (AMD EPYC).", "r²SCAN+U single point with independent-particle optics (48 atoms, 90 k-points, 1 k-point for the optics, 100 empty bands, spin-polarised): 2.3 min on 16 vCPUs (Intel Xeon).", "Together these used 1.7 vCPU-hours."]}}